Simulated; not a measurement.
{"formula": "Tm5Ru2", "space_group": "C2/c", "property": "Bader charges", "method": {"name": "r²SCAN, with Bader's analysis of the density", "program": "our DFT code", "known_error": "In our tests on ten compounds of lanthanides with 4f in the core, our DFT code's charge on the lanthanide was 0.03 to 0.08 e higher than VASP's, and no other element's differed by more."}, "notes": ["Sites are numbered by element in the order of the structure's list, and are given only where an element's atoms differ by 0.05 e or more.", "A Bader charge is not an oxidation state: in a salt it's usually smaller, and in an alloy it also counts how the atoms share the space.", "Our own script averages the atoms' charges, and gives any maximum of the density on a bond between two like atoms of a non-metal or metalloid to those atoms.", "Electrons between the atoms, as in an electride, count as an atom's unless the density has a maximum there.", "The remaining notes are on the crystal's structure and ground state.", "Tm is calculated as trivalent, with its 4f electrons held in the core, so their moment and levels are left out. Its PAW file is pslibrary's, regenerated with an added f projector that was set by agreement with VASP."], "values": {"mean_charges_e": {"Tm": 1.09, "Ru": -2.71}, "charges_of_unlike_sites_e": {"Tm1": 1.2, "Tm2": 1.13, "Tm3": 0.98}, "mean_basin_volumes_Å3": {"Tm": 20.3, "Ru": 34.1}}, "structure": {"cell": {"a": 15.381, "b": 6.212, "c": 7.165, "beta": 97.32}, "sites": [["Tm", "4e", 0, 0.0795, 0.25], ["Tm", "8f", 0.093, 0.3866, 0.9132], ["Tm", "8f", 0.2167, 0.0753, 0.3162], ["Ru", "8f", 0.1107, 0.2154, 0.5764]], "relaxed_in": "r²SCAN", "starting_structure": "a calculated one from the Materials Project"}, "ground_state": {"method": "r²SCAN", "program": "our DFT code", "energy_above_hull_meV_per_atom": 0, "magnetic_order_without_4f_moments": "none"}, "run_times": {"this_property": ["Our DFT code, r²SCAN single point with Bader charges (14 atoms, 288 k-points): 29 s on 16 vCPUs (AMD EPYC)."]}}